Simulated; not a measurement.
{"series": "CH2C(C)CH2* → CH2CCH2* + C*, on the clean faces of conductors", "what_changes": "the face", "about": "These values are gathered from the members' own records, and the series may have further members that aren't given here. A pair of members is compared in the methods that have both. The methods disagree on it if two put it in opposite orders, each by more than any stated margin, and it's otherwise too close to tell if one is within that margin. Signs are counted likewise. A percentage is null where the mean size is within the margin. Agreement between methods doesn't show that they're right.", "quantities": [{"quantity": "the reaction's energy, in eV", "methods_and_checks": ["Plane-wave PAW DFT. rev-vdW-DF2 made the structures and vibrations, from starts that learned potentials proposed, and r²SCAN+rVV10, optB88-vdW and RPBE are single points on those structures. optB88-vdW is close kin to rev-vdW-DF2, so their agreement shows little, and RPBE has no dispersion, so it binds large fragments too weakly. A star marks what is adsorbed. Each fragment is alone in its cell on a clean face, where a film that grows is crowded and rough. Energies are electronic, with no zero-point energy unless they say so. Against 9 binding energies of H, O and small molecules on Ru, Rh and Ir, derived from measurements, the mean absolute error was 0.33 eV (29% of the mean size) in rev-vdW-DF2, 0.49 (43%) in r²SCAN+rVV10, 0.33 (29%) in optB88-vdW and 0.29 (25%) in RPBE. In rev-vdW-DF2, all of them were too strong. RPBE's error is mostly that of NH₃ and two alkanes, which it binds too weakly or not at all. In rev-vdW-DF2, 7 differences between them of over 0.2 eV (0.61 on average) were 25% off, and 100% had the right sign. So rev-vdW-DF2 missed our pass mark (0.2 eV and 25%, with differences under 50% off and 85% right in sign). Trends between faces are barely tested. No measured case had a halogen, a precursor or a large ligand, or was on Mo or a compound."], "members": [{"member": "β-Mo₂N(001)", "rev-vdW-DF2": -0.33, "r²SCAN+rVV10": -0.33, "optB88-vdW": -0.26, "RPBE": -0.09}, {"member": "θ-CuAl₂(001)", "note": "CH2C(C)CH2* moves an atom of the slab by 0.76 Å, so it doesn't simply lie on the face as that was cut.", "rev-vdW-DF2": 0.61, "r²SCAN+rVV10": 0.55, "optB88-vdW": 0.58, "RPBE": 0.52}], "agreement": {"margin": 0.05, "all methods but RPBE": {"on_each_member's_sign": {"agree": 2, "disagree": 0}, "on_each_pair's_order": {"agree": 1, "disagree": 0}}, "all methods": {"on_each_member's_sign": {"agree": 2, "disagree": 0}, "on_each_pair's_order": {"agree": 1, "disagree": 0}}, "r²SCAN+rVV10 against rev-vdW-DF2": {"on_each_member's_sign": {"agree": 2, "disagree": 0}, "on_each_pair's_order": {"agree": 1, "disagree": 0}, "mean_difference": -0.03, "mean_absolute_difference_as_percent_of_the_mean_size": 6.4, "mean_absolute_difference_in_changes_between_members_as_percent_of_their_mean_size": 6.4}, "optB88-vdW against rev-vdW-DF2": {"on_each_member's_sign": {"agree": 2, "disagree": 0}, "on_each_pair's_order": {"agree": 1, "disagree": 0}, "mean_difference": 0.02, "mean_absolute_difference_as_percent_of_the_mean_size": 10.6, "mean_absolute_difference_in_changes_between_members_as_percent_of_their_mean_size": 10.6}, "RPBE against rev-vdW-DF2": {"on_each_member's_sign": {"agree": 2, "disagree": 0}, "on_each_pair's_order": {"agree": 1, "disagree": 0}, "mean_difference": 0.075, "mean_absolute_difference_as_percent_of_the_mean_size": 35.1, "mean_absolute_difference_in_changes_between_members_as_percent_of_their_mean_size": 35.1}}}, {"quantity": "the barrier, as the rise from the reactants to the highest of them, the top and the products, in eV", "methods_and_checks": ["Plane-wave PAW DFT. rev-vdW-DF2 made the structures and vibrations, from starts that learned potentials proposed, and r²SCAN+rVV10, optB88-vdW and RPBE are single points on those structures. optB88-vdW is close kin to rev-vdW-DF2, so their agreement shows little, and RPBE has no dispersion, so it binds large fragments too weakly. A star marks what is adsorbed. Each fragment is alone in its cell on a clean face, where a film that grows is crowded and rough. Energies are electronic, with no zero-point energy unless they say so. Against 15 barriers of small molecules on Ru, Rh, Ir and NiAl, derived from measurements (three are those of functionals that match molecular beams, one of them RPBE), the mean absolute error was 0.41 eV (46% of the mean size) in rev-vdW-DF2, 0.50 (55%) in r²SCAN+rVV10, 0.35 (39%) in optB88-vdW and 0.16 (18%) in RPBE. On average rev-vdW-DF2 put the 7 from the gas 0.56 eV (77%) too low, the 5 splittings on the surface 0.29 eV (31%) too low and the 3 recombinations 0.28 eV (22%) too high. In rev-vdW-DF2, 29 differences between them of over 0.2 eV (0.87 on average) were 58% off, and 86% had the right sign. So rev-vdW-DF2 missed our pass mark (0.2 eV and 25%, with differences under 50% off and 85% right in sign). RPBE met it. Trends between faces are barely tested. No measured case had a halogen, a precursor or a large ligand, or was on Mo or a silicide."], "members": [{"member": "β-Mo₂N(001)", "rev-vdW-DF2": 1.94, "r²SCAN+rVV10": 2.08, "optB88-vdW": 1.95, "RPBE": 2.0}, {"member": "θ-CuAl₂(001)", "note": "CH2C(C)CH2* moves an atom of the slab by 0.76 Å, so it doesn't simply lie on the face as that was cut. On a rigid slab the saddle has no imaginary mode, so its lowest one is left out of the rates. ", "rev-vdW-DF2": 1.79, "r²SCAN+rVV10": 1.89, "optB88-vdW": 1.9, "RPBE": 1.97}], "agreement": {"margin": 0.05, "all methods but RPBE": {"on_each_member's_sign": {"agree": 2, "disagree": 0}, "on_each_pair's_order": {"agree": 0, "disagree": 0, "too_close_to_tell": 1}}, "all methods": {"on_each_member's_sign": {"agree": 2, "disagree": 0}, "on_each_pair's_order": {"agree": 0, "disagree": 0, "too_close_to_tell": 1}}, "r²SCAN+rVV10 against rev-vdW-DF2": {"on_each_member's_sign": {"agree": 2, "disagree": 0}, "on_each_pair's_order": {"agree": 1, "disagree": 0}, "mean_difference": 0.12, "mean_absolute_difference_as_percent_of_the_mean_size": 6.4, "mean_absolute_difference_in_changes_between_members_as_percent_of_their_mean_size": 26.7}, "optB88-vdW against rev-vdW-DF2": {"on_each_member's_sign": {"agree": 2, "disagree": 0}, "on_each_pair's_order": {"agree": 0, "disagree": 0, "too_close_to_tell": 1}, "mean_difference": 0.06, "mean_absolute_difference_as_percent_of_the_mean_size": 3.2, "mean_absolute_difference_in_changes_between_members_as_percent_of_their_mean_size": 66.7}, "RPBE against rev-vdW-DF2": {"on_each_member's_sign": {"agree": 2, "disagree": 0}, "on_each_pair's_order": {"agree": 0, "disagree": 0, "too_close_to_tell": 1}, "mean_difference": 0.12, "mean_absolute_difference_as_percent_of_the_mean_size": 6.4, "mean_absolute_difference_in_changes_between_members_as_percent_of_their_mean_size": 80.0}}}]}